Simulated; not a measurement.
{"formula": "Tl2Ba2CaCu2O8", "space_group": "I4/mmm", "property": "relaxed structure and ground state", "method": {"name": "SCAN", "program": "VASP 6.6.1", "in_general": "The crystal is relaxed with density functional theory in VASP, a plane-wave PAW code, using SCAN, a meta-GGA functional, with spin. DFT starts from a learned potential's guess (PET-MAD or PET-OMat) where that lies near the starting structure, and from the starting structure too where the guess goes far. A few collinear magnetic orders are tried wherever a moment survives, and the relaxation keeps the starting symmetry unless such an order lowers it. All this is at 0 K, for perfectly ordered crystals, without zero-point energy, spin–orbit coupling, a Hubbard U or long-range dispersion forces. VASP gives the energies, forces and stresses, and our own optimiser moves the atoms and the cell, with the stress corrected for the finite cutoff.", "caveats": ["The ground state's runs didn't search the filling of the open d or f shell, so a state of lower energy, perhaps with a gap, may have been missed."]}, "structure": {"cell": {"a": 3.849, "c": 29.824}, "sites": [["Tl", "4e", 0, 0, 0.2878], ["Ba", "4e", 0, 0, 0.1165], ["Ca", "2a", 0, 0, 0], ["Cu", "4e", 0, 0, 0.4495], ["O", "4e", 0, 0, 0.2196], ["O", "4e", 0, 0, 0.3543], ["O", "8g", 0, 0.5, 0.052]], "relaxed_in": "SCAN", "starting_structure": "a calculated one from the Materials Project", "before_relaxation": {"space_group": "I4/mmm", "cell": {"a": 3.889, "c": 30.404}, "sites": [["Tl", "4e", 0, 0, 0.2877], ["Ba", "4e", 0, 0, 0.1172], ["Ca", "2a", 0, 0, 0], ["Cu", "4e", 0, 0, 0.4494], ["O", "4e", 0, 0, 0.2193], ["O", "4e", 0, 0, 0.3544], ["O", "8g", 0, 0.5, 0.0521]]}}, "values": {"volume_Å3_per_atom": 14.73, "density_g_per_cm3": 7.36, "formation_energy_eV_per_atom": -1.703, "band_gap_eV": 0.0, "magnetic_order": "antiferromagnetic", "net_spin_moment_μB_per_formula_unit": 0.0, "largest_atomic_spin_moment_μB": 0.52}, "notes_on_the_results": {"notes": ["Relaxed Tl₂Ba₂CaCu₂O₈: space group I4/mmm, 15 atoms in the primitive cell, 14.73 Å³ per atom, 7.36 g/cm³", "Neighbours: Tl has 6 O (1 at 1.98, 1 at 2.03 and 4 at 2.73 Å, the nearest two 180° apart). Ba has 9 O (4 at 2.72, 4 at 2.86 and 1 at 3.08 Å). Ca has 8 O at 2.47 Å [CaO₈ cube]. Cu has 5 O (4 at 1.93 and 1 at 2.84 Å) [CuO₄ square]. O1 has 5 Tl (1 at 2.03 and 4 at 2.73 Å) and 1 Ba at 3.08 Å. O2 has 1 Tl at 1.98 Å, 1 Cu at 2.84 Å and 4 Ba at 2.86 Å. O3 has 2 Cu at 1.93 Å (177° apart), 2 Ca at 2.47 Å and 2 Ba at 2.72 Å. The shortest Cu–Cu distance is 3.01 Å, Ca–Cu 3.11 Å, Ba–Cu 3.36 Å, Ba–Ca 3.47 Å, Tl–Tl 3.53 Å, Ba–Ba 3.85 Å, Ca–Ca 3.85 Å and Tl–Ba 3.94 Å.", "Formation energy: −1.703 eV per atom, from hcp Tl (space group P6_3/mmc), bcc Ba (space group Im-3m), fcc Ca (space group Fm-3m), fcc Cu (space group Fm-3m) and O₂ molecules.", "Magnetism: antiferromagnetic, with no net moment. Spins are opposed in all of the Cu–Cu pairs at 3.01 Å and in all at 3.85 Å. The pairs that O bridges at over 140° are Cu–O–Cu at 3.85 Å (177°), all opposed. The moments within atomic spheres, whose radii are about 0.4 of each atom's shortest bond and so grow with it, are Cu ±0.52 μB.", "This is the lowest state found from ten collinear starts. On the structure relaxed from parallel spins, rougher runs with fewer k-points give the states these energies in meV per Cu, by the share of Cu–Cu pairs that are opposed: this order (all at 3.00 Å, all at 3.84 Å and half at 12.24 Å), −81; none at 3.00 Å, all at 3.84 Å and half at 12.24 Å, −79; all at 3.00 Å, none at 3.84 Å and all at 12.24 Å (0.2 μB on Cu), −4.0; no moments, 0. With each relaxed and with the full k-points, this state lies 70 meV per Cu below the state without moments. The list leaves out further states, from +22 up.", "Band gap (SCAN): none, as the valence and conduction bands overlap, by at least 0.06 eV. The density of states at the Fermi level, averaged over about 0.1 eV, is 0.07 per eV per atom."]}, "run_times": {"this_calculation": ["VASP, SCAN single point, 8 runs (15 atoms, light settings): from 3.5 min (81 k-points) to 7.3 min (81 k-points, spin-polarised) on 4 vCPUs, summing to 40 min.", "VASP, SCAN single point, 8 runs: from 6.4 min (15 atoms, 256 k-points) to 47 min (30 atoms, 100 k-points, spin-polarised) on 16 vCPUs (AMD EPYC), summing to 2.8 h.", "The learned potential PET-OMat, finite-difference Hessian to precondition DFT's relaxation, 6 runs: from 8 s (15 atoms) to 16 s (30 atoms) on 4 vCPUs, summing to 68 s.", "VASP, SCAN relaxation, 4 runs (15 atoms, 121 k-points, spin-polarised, 4 steps): 17 to 28 min each on 16 vCPUs, summing to 89 min.", "VASP, SCAN relaxation, 2 runs (30 atoms, spin-polarised): 43 min (42 k-points, 4 steps) and 64 min (100 k-points, 3 steps) on 32 vCPUs (AMD EPYC).", "VASP, SCAN single point with band energies (30 atoms, 100 k-points, bands at 83 k-points, spin-polarised): 65 min on 32 vCPUs (AMD EPYC).", "Together these used 163 vCPU-hours."]}}